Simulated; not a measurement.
{"formula": "Ca3Ni6Sb5", "space_group": "Pmmn", "property": "Mössbauer parameters", "of": {"nucleus": "121Sb"}, "method": {"name": "r²SCAN", "program": "dft", "known_error": "In our tests its isomer shifts missed 16 measured ones by 0.5 mm/s on average, and its quadrupole couplings missed 83 measured ones of various elements, three of them Sb's, by 10% in the median."}, "notes": ["The parameters are for atoms at rest. Velocities are for the γ ray of 37.13 keV. The coupling is eQVzz, for the ground level's tabulated quadrupole moment Q of −543 mb (Stone, IAEA, INDC(NDS)-0833, 2021). A site's number counts its element's sites in the structure's order.", "The isomer shift is against InSb, from the density at the nucleus by a straight line that is fitted to the measured shifts of 16 sites. In our tests that line put InSb itself at +0.47 mm/s, and not at zero. How well it ranks similar crystals hasn't been tested.", "Spin–orbit coupling is left out, which can move the gradients at and beside Sb. In our tests it moved some heavy elements' by next to nothing, and Bi's in Bi₂Se₃ by over half."], "caution": "Some of these results are doubtful; see the notes after them.", "structure": {"origin_choice": 2, "cell": {"a": 4.195, "b": 12.578, "c": 10.199}, "sites": [["Ca", "2a", 0.25, 0.25, 0.2463], ["Ca", "4e", 0.25, 0.5833, 0.2535], ["Ni", "2b", 0.25, 0.75, -0.0064], ["Ni", "2b", 0.25, 0.75, 0.5065], ["Ni", "4e", 0.25, 0.0818, 1.0037], ["Ni", "4e", 0.25, 0.57, 0.6148], ["Sb", "2a", 0.25, 0.25, 0.8709], ["Sb", "4e", 0.25, 0.1192, 0.5116], ["Sb", "4e", 0.25, 0.5809, 0.8611]], "relaxed_in": "r²SCAN", "starting_structure": "a calculated one from the Alexandria database"}, "values": {"sites": {"Sb1": {"isomer_shift_mm_per_s": 1.2, "quadrupole_coupling_mm_per_s": -3.59, "Vzz_1e21_V_per_m2": 8.2, "asymmetry": 0.03, "Vzz_axis": "along c"}, "Sb2": {"isomer_shift_mm_per_s": 1.32, "quadrupole_coupling_mm_per_s": -7.13, "Vzz_1e21_V_per_m2": 16.3, "asymmetry": 0.24, "Vzz_axis": "at 70° to its shortest bond (to Ni)"}, "Sb3": {"isomer_shift_mm_per_s": 1.98, "quadrupole_coupling_mm_per_s": 0.76, "Vzz_1e21_V_per_m2": -1.73, "asymmetry": 0.74, "Vzz_axis": "along a"}}, "mean_isomer_shift_mm_per_s": 1.56}, "ground_state": {"method": "r²SCAN", "program": "dft", "energy_above_hull_meV_per_atom": 7, "magnetic_order": "none"}, "notes_on_the_results": {"notes": ["At Sb3, a coarser mesh of k-points changes the quadrupole coupling by 0.08 mm/s.", "By Löwdin's projections, Sb1's valence shell holds 1.61 s and 3.86 p electrons, of which the p orbital along the axis of Vzz holds 1.23 electrons, and the two across it 1.32 each on average; Sb2's valence shell holds 1.62 s and 3.79 p electrons, of which the p orbital along the axis of Vzz holds 1.14 electrons, and the two across it 1.32 each on average; Sb3's valence shell holds 1.56 s and 3.85 p electrons, of which the p orbital along the axis of Vzz holds 1.30 electrons, and the two across it 1.27 each on average. These counts move charge from anions to cations, so they compare only between sites with like neighbours, and to about 0.03 electron. In our tests an imbalance of under 0.2 electron followed the gradient poorly. In a few test crystals an s electron was worth about −19 mm/s of shift, and a p electron +1."]}, "run_times": {"this_property": ["r²SCAN single point with electric field gradients, 2 runs (28 atoms): 42 s (108 k-points) and 1.8 min (192 k-points) on 16 vCPUs.", "r²SCAN single point (28 atoms, 162 k-points): 1.8 min on 16 vCPUs (Intel Xeon).", "Together these used 68 vCPU-minutes."]}}